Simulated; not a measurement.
{"film": "amorphous In–Ga oxide (In:Ga = 1:1)", "defect": "an oxygen vacancy", "method": "Plane-wave PAW DFT in VASP 6.6.1, with the potentials In_d, Ga_d_GW, Zn, O and H, at 450 eV, in a periodic amorphous cell of about 72 metal atoms, made self-consistent at the one k-point (¼, ¼, ¼). Each run begins with a rough one in PBEsol, which in a charged cell gives a BRMIX warning, as it starts from neutral atoms. Every run is a single point at a structure that r²SCAN relaxed in our DFT code, in a cell that a learned potential had quenched. A defect's structure is a minimum from a search about one site. It needn't be the lowest there, nor its charge the stable one. The cell has one defect for about 100 O, and a uniform background cancels any charge. Its O are matched to the perfect film's by the least movement, which also names any vacant site, and a distance from the defect is from the nearest of that site and its H. The O K edge is the absorption of X-rays by one O's 1s electron, in the dipole approximation, as the mean of three polarisations. The cell is made self-consistent, without spin, with a whole 1s electron or half of one taken from that O and from the cell, in the meta-GGA r²SCAN or LAK. With that density held, the empty levels are found at four special k-points. A line's energy is its level, plus the cost in total energy of the whole hole in the same functional, plus one constant for each method, which puts crystalline ZnO's highest peak at 537.6 eV, the median of seven published spectra, which span 1.1 eV. Lines are Gaussians, 1 eV wide at half height, and there are no vibrations or excitations of a second electron. Everything is for 528 to 548 eV. The edge is where the cross-section first reaches 0.25 Mb, the mean energy is weighted by it, and a peak is a maximum that stands out by 3% of the highest. An initial-state shift is the depth of r²SCAN's 1s level with no hole, less the mean in the perfect cell. For that, the levels of the half of the atoms that lie furthest from the defect are aligned with the perfect cell's. The O is the hydroxyl's, or at a vacancy the one within 4 Å whose level the vacancy changes most, up or down. It's compared with the O at the same site of the perfect film. A film's spectrum would be the mean over all its O. The initial-state shifts aren't corrected for the charged defect's periodic images or background. In, Ga and Zn count as bonded to O within 2.65, 2.35 and 2.5 Å, and to H within 2.45, 2.2 and 2.25, and H to O within 1.3.", "film's_making": "The film is modelled by 8 cubic, periodic and stoichiometric cells of 180 atoms, with no surface and no hydrogen of their own. A learned potential cooled each from a melt, at 10 K/ps from 1,900 to 700 K, at no pressure. r²SCAN relaxed the cells to zero pressure, though a cube keeps a shear stress of about 1 GPa, and aged them: it put a vacancy (neutral, and +2) or a proton at each O, or a hydride beside each metal atom, relaxed, undid that and relaxed again, and kept any form that was over 0.04 eV lower with no O–O or metal–metal bond. A wider search can still find lower ones. A sputtered or ALD film isn't made so, and its structure may differ.", "known_errors": "At three sites in r²SCAN with a whole hole, a 3×3×3 mesh in place of the four k-points changed the cross-section by 1% on average, and moved the edge and peaks by at most 0.1 eV, though a faint peak can come or go. No larger cell was tried, and no second code has repeated a spectrum.", "lab_check": "Six measured peaks of crystalline β-Ga₂O₃, In₂O₃ and Mg(OH)₂ were compared with our nearest ones. On the scale that we had fixed beforehand, from the highest peaks of ZnO and MgO, r²SCAN's with a whole hole were 1.0 eV off on average, or 30% of the peaks' spacing, which misses our bar of 15%. That matched different peaks of MgO, so after seeing the spectra we set the scale here on ZnO alone. On it the miss is 0.5 eV (15%) with a whole hole in either functional, which is no fresh test. Half a hole does as well on the oxides, but gives no separate first peak in the hydroxide. The heights weren't checked, and we found no measured spectrum of a film like these or of a defect.", "series": "O K edges: oxygen vacancies in amorphous In–Ga oxide (In:Ga = 1:1)", "cell": {"name": "cell 5, site 125", "atoms_with_no_defect": "In36 Ga36 O108", "side_Å": 13.21, "film's_density_g/cm³": 6.02}, "charge": "+2", "metals_about_the_vacant_site_in_the_perfect_film": "InGa2", "atoms_within_4_Å_of_the_defect_or_described_below,_by_their_numbers_in_this_cell,_xyz_in_Å": "the vacant site: 0.00 0.00 0.00; In 5: 0.66 -0.88 -2.18; O 177: -2.30 1.18 -0.60; O 153: 1.92 -1.81 -0.89; O 98: 1.20 1.11 -2.28; O 176: -0.81 1.86 1.98; Ga 48: -1.34 2.54 0.38; O 145: -1.70 -0.67 2.60; O 165: 0.02 3.19 -0.55; O 168: -1.21 -0.60 -2.95; O 77: 0.47 -2.59 1.91; In 29: 2.04 2.48 -0.95; O 105: 3.10 1.25 0.35; O 75: -2.11 -2.59 0.39; O 132: 1.26 -0.31 3.15; Ga 60: -2.24 0.85 -2.48; Ga 62: -3.04 -1.19 1.35; Ga 46: -0.15 -1.52 3.33; In 7: 1.05 1.69 3.10; Ga 53: -0.61 -3.58 0.83; In 3: 3.63 -0.51 -0.67", "about_this_form": ["The film doesn't go back once this defect is undone, so its changes include a lasting rearrangement."], "O": "atom 153", "is": "the most changed O within 4 Å", "neighbours_(and_how_many_O_each_metal_has)": "Ga at 1.98 Å (5 O), In at 2.03 Å (4 O), In at 2.16 Å (5 O)", "from_the_defect_Å": 2.78, "in_the_perfect_film": "Ga at 1.91 Å (5 O), In at 2.08 Å (5 O), In at 2.13 Å (5 O)", "moved_from_there_Å": 0.16, "initial-state_shift_in_r²SCAN_eV": 0.2, "of_which_the_change_from_the_perfect_film_eV": 0.38, "absorption_in_the_perfect_film": {"cross-section_in_Mb_at_every_0.5_eV_from_528_eV": {"r²SCAN, whole hole": "0.00 0.00 0.00 0.00 0.01 0.04 0.10 0.24 0.51 0.71 0.77 0.77 0.74 0.70 0.70 0.83 0.86 0.71 0.60 0.58 0.56 0.50 0.52 0.58 0.62 0.68 0.70 0.63 0.54 0.51 0.48 0.45 0.43 0.41 0.37 0.34 0.32 0.29 0.29 0.31 0.32", "r²SCAN, half a hole": "0.00 0.00 0.00 0.01 0.03 0.07 0.14 0.28 0.46 0.67 0.80 0.75 0.71 0.71 0.83 0.98 0.94 0.82 0.76 0.73 0.64 0.61 0.65 0.68 0.74 0.81 0.85 0.79 0.71 0.64 0.58 0.57 0.55 0.51 0.46 0.42 0.36 0.34 0.36 0.37 0.35", "LAK, whole hole": "0.00 0.00 0.00 0.00 0.01 0.05 0.12 0.28 0.54 0.68 0.71 0.73 0.70 0.69 0.72 0.82 0.83 0.70 0.59 0.56 0.54 0.47 0.48 0.55 0.60 0.65 0.68 0.62 0.55 0.52 0.48 0.44 0.43 0.39 0.35 0.32 0.30 0.27 0.28 0.30 0.31"}, "peaks_in_eV_(and_Mb)": {"r²SCAN, whole hole": "533.3 (0.78), 535.8 (0.88), 540.9 (0.70)", "r²SCAN, half a hole": "533.0 (0.80), 535.6 (0.98), 540.9 (0.85)", "LAK, whole hole": "533.4 (0.73), 535.8 (0.84), 540.9 (0.68)"}, "edge_eV": {"r²SCAN, whole hole": 531.53, "r²SCAN, half a hole": 531.41, "LAK, whole hole": 531.44}, "mean_energy_eV": {"r²SCAN, whole hole": 538.58, "r²SCAN, half a hole": 538.84, "LAK, whole hole": 538.54}}, "absorption_with_the_defect": {"cross-section_in_Mb_at_every_0.5_eV_from_528_eV": {"r²SCAN, whole hole": "0.00 0.00 0.00 0.01 0.07 0.27 0.41 0.47 0.58 0.59 0.59 0.69 0.76 0.80 0.81 0.81 0.75 0.59 0.46 0.43 0.47 0.47 0.46 0.50 0.54 0.56 0.57 0.58 0.56 0.53 0.52 0.52 0.51 0.43 0.37 0.34 0.33 0.33 0.33 0.34 0.36", "r²SCAN, half a hole": "0.00 0.00 0.00 0.01 0.07 0.21 0.38 0.58 0.71 0.69 0.66 0.68 0.74 0.86 0.95 0.99 0.89 0.72 0.61 0.60 0.59 0.55 0.56 0.60 0.64 0.65 0.68 0.71 0.66 0.62 0.62 0.64 0.58 0.51 0.45 0.41 0.40 0.39 0.39 0.40 0.39", "LAK, whole hole": "0.00 0.00 0.00 0.02 0.15 0.36 0.39 0.43 0.53 0.53 0.58 0.71 0.77 0.80 0.77 0.77 0.72 0.57 0.46 0.44 0.47 0.45 0.43 0.47 0.52 0.54 0.54 0.55 0.55 0.54 0.52 0.50 0.48 0.41 0.35 0.33 0.32 0.32 0.33 0.34 0.36"}, "peaks_in_eV_(and_Mb)": {"r²SCAN, whole hole": "534.8 (0.82), 541.5 (0.58)", "r²SCAN, half a hole": "532.1 (0.72), 535.4 (0.99), 541.4 (0.71)", "LAK, whole hole": "534.5 (0.80), 538.1 (0.47), 541.8 (0.56)"}, "edge_eV": {"r²SCAN, whole hole": 530.46, "r²SCAN, half a hole": 530.61, "LAK, whole hole": 530.22}, "mean_energy_eV": {"r²SCAN, whole hole": 538.41, "r²SCAN, half a hole": 538.55, "LAK, whole hole": 538.35}}, "change_from_the_perfect_film_eV": {"edge": {"r²SCAN, whole hole": -1.07, "r²SCAN, half a hole": -0.8, "LAK, whole hole": -1.22}, "mean energy": {"r²SCAN, whole hole": -0.17, "r²SCAN, half a hole": -0.29, "LAK, whole hole": -0.19}}, "run_times": ["r²SCAN ground state, with core levels and field gradients, in VASP, 2 runs (179 to 180 atoms): 792 to 935 s each on 16 vCPUs (AMD EPYC, Intel Xeon).", "r²SCAN single point with a core hole, and its absorption at that density, in VASP, 2 runs (179 to 180 atoms): 3,342 to 3,525 s each on 16 vCPUs (AMD EPYC).", "r²SCAN single point with half a core hole, and its absorption at that density, in VASP, 2 runs (179 to 180 atoms): 2,604 to 2,622 s each on 16 vCPUs (AMD EPYC).", "LAK single point with a core hole, and its absorption at that density, in VASP, 2 runs (179 to 180 atoms): 3,405 to 3,427 s each on 16 vCPUs (AMD EPYC).", "LAK ground state, with core levels and field gradients, in VASP, 2 runs (179 to 180 atoms): 625 to 779 s each on 16 vCPUs (AMD EPYC)."]}